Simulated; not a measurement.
{"formula": "KNa2O(OH)", "space_group": "I4mm", "property": "point defect", "of": {"defect": "H vacancy"}, "method": {"name": "HSE06 supercell at one k-point, with the atoms held where r²SCAN left them after a search in PBEsol, and corrected for its size", "program": "VASP 6.6.1, with our DFT code for the band gap and the permittivities, and pydefect 0.10.1 for the correction", "known_error": "This sort of defect wasn't checked systematically, but donors' levels deeper than 0.1 eV were 0.3 eV from measured ones on average, and anion vacancies' 0.5 eV; it binds localised holes less deeply than our study in r²SCAN, by up to 2 eV in the widest gaps."}, "notes": ["The remaining notes are on the crystal's structure and ground state.", "The gap in r²SCAN is typically 20 to 30% too narrow, by our tests."], "caution": "Some of these results are doubtful; see the notes after them.", "values": {"host_band_gap_eV": 3.84, "stable_charges": [1, 0, -1], "transition_levels": [{"charges": "+1/0", "above_valence_band_eV": 1.0, "below_conduction_band_eV": 2.85}, {"charges": "0/-1", "above_valence_band_eV": 1.12, "below_conduction_band_eV": 2.72}]}, "structure": {"cell": {"a": 3.901, "c": 10.448}, "sites": [["K", "2a", 0, 0, 0], ["Na", "4b", 0, 0.5, 0.2416], ["O", "2a", 0, 0, 0.364], ["O", "2a", 0, 0, 0.6302], ["H", "2a", 0, 0, 0.4601]], "relaxed_in": "r²SCAN", "starting_structure": "a calculated one, made by putting other elements into a structure from the Materials Project or the Crystallography Open Database and relaxing it with the learned potential PET-OMat"}, "ground_state": {"method": "r²SCAN", "program": "our DFT code", "energy_above_hull_meV_per_atom": 41, "magnetic_order": "none"}, "notes_on_the_results": {"notes": ["Charges from +1 to −1 were calculated, in a supercell of 54 atoms whose images lie 9.8 Å apart. There, at one mean-value k-point, away from Γ, VASP relaxed about seven defect structures with PBEsol, and then, with r²SCAN, the best at each charge that the defect held. A relaxation stops, often at its first step in the second functional, once it is predicted to gain under 4 meV more in the first or 8 meV in the second, and that gain is counted. One that runs out of steps may have up to 50 meV left. The size correction (after Kumagai and Oba) uses a static permittivity of 8.2 to 14.2 by axis.", "VASP then ran HSE06 on three of the defect's structures and on the perfect cell, with the atoms held. Those are the states that were stable in r²SCAN or might become so, and the hybrid hasn't tested any other charge. The valence-band top is the perfect cell's highest level, moved by r²SCAN's step from its k-point to the true top, and the gap of 3.8 eV is HSE06's by our DFT code.", "As the Fermi level rises through the gap, the defect's charge goes from +1 to 0, then −1. (+1/0) lies 1.00 eV above the valence-band top and 2.85 eV below the conduction-band bottom. (0/−1) lies 1.12 eV above the valence-band top and 2.72 eV below the conduction-band bottom.", "Counting from the valence-band top, the study from r²SCAN's energies, in the same gap, has (+1/0) unsettled at 0.03 eV; (0/−1) at 1.76 eV. That study's energy at a charge of 0 isn't plain r²SCAN's, whose self-interaction tends to spread a carrier. The trapped hole's energy is taken from its orbital, as calculated in the same structure without that carrier.", "At a charge of −1, its nearest O (at first 1.00 Å away) moves about 0.2 Å outwards. At a charge of 0, with one unpaired electron and 91% of the atoms' spin on two O, its nearest O (at first 1.00 Å away) moves about 0.05 Å outwards. At a charge of +1, its nearest O (at first 1.00 Å away) moves about 0.85 Å inwards, and two O have formed a bond of 1.56 Å.", "At a charge of +1, HSE06 leaves a force of 0.8 eV/Å, net of any in the perfect cell, on an atom, so that state might gain up to some tenths of an eV by relaxing. With self-interaction taken out, the study in r²SCAN traps a hole 1.76 eV from the valence-band top, at a charge of 0. Methods can differ by half an eV or more on such a carrier, even on one structure.", "The charge 0 is stable by only 0.06 eV, which is within this method's error, so it may not be stable at all. In the study in r²SCAN, the last hole at a charge of +1 is bound hardly more deeply, if at all, than one that traps itself in the perfect crystal, which gains 0.74 eV with its self-interaction avoided. So it may belong or pass to the host, and that charge may not be stable. HSE06 often makes so wide a gap too narrow, by a few tenths of an eV or, in the widest, by over 2 eV, so levels may lie further from one edge or both than is given, and one just inside the true gap may be missed.", "At positive charges the search also started with the atom that has lost its H bonded to a neighbouring one. Where that left a charge with several likely forms, r²SCAN relaxed each, and chose among them. A lower form that none of the starts leads to isn't ruled out."]}, "run_times": {"this_property": ["Our DFT code, r²SCAN single point (6 atoms, 128 k-points): 5 s on 4 vCPUs (Intel Xeon).", "Our DFT code, HSE06 single point with band energies, 2 runs (6 atoms, 147 k-points): 2.6 min (bands at 2 k-points) and 2.7 min (bands at 1 k-point) on 16 vCPUs (Intel Xeon).", "Our DFT code, r²SCAN single point with band energies (6 atoms, 243 k-points, bands at 4 k-points): 5 s on 4 vCPUs (Intel Xeon).", "Our DFT code, r²SCAN DFPT Γ-point phonons, permittivity and Born charges with their ground state (6 atoms, 128 k-points, further k-points of its own for the field's response): 17 s on 4 vCPUs (Intel Xeon).", "pydefect, finite-size charge corrections, 12 runs: 2 to 4 s each on 4 vCPUs, summing to 31 s.", "Its runs, timed or not, include those on the perfect crystal, and the semilocal search for the defect's structures."]}}